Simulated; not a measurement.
{"material": "amorphous Mg₂₈Ta₂₆Hf₂₄Al₂₂ oxide", "family": "amorphous high-κ oxides", "design": {"base": "Ta", "second": "Hf", "second_percent": 24, "third": "Al", "third_percent": 22, "fourth": "Mg", "fourth_percent": 28, "nitrogen": 0}, "nominal_atomic_percent": {"Al": 8.03, "Hf": 8.76, "Mg": 10.22, "O": 63.5, "Ta": 9.49}, "method": "One cell of this glass, which learned potentials quenched from the melt and DFT then relaxed. One cell's values scatter about the glass's. Springs kept the hot anions from pairing. So fast a quench leaves more disorder than a real glass has, and the composition may really crystallise or unmix. VASP then calculated the cells in r²SCAN+rVV10 at one k-point, without spin. A cell counts as relaxed if no force is over 0.15 eV/Å. A learned potential proposes how the ions follow a strain or a field, and directions in which it slides are pinned. That can leave one cell's modulus a fifth too high. The moduli are Voigt's averages, an upper bound. Neighbours are counted within 1.32 times the cation's usual distance to its three nearest anions, and their means are over the cations. The mean bond length averages each kind of bond's median. The formation energy is from the elements' crystals and molecules, whose runs had their own cutoff and k-meshes, with no correction. The electrons' responses are plain r²SCAN's. The spectrum is of independent electrons on a finer mesh, with the empty bands raised by HSE06's shift. Tauc's line is fitted where α is 30,000 to 200,000 per cm, and no gap is given where it ends well below the cells' lowest transitions. The index is at 633 nm, from ε∞ in a finite field, with that spectrum's dispersion.", "check_against_measurements": {"summary": "Against measurements on dense films and bulk glasses of oxides and oxynitrides, this method's mean error, and its root-mean-square error in a change, were: density 1% low and 5% (45 cases); Young's modulus 18% low and 21% (29 cases); index 1% high and 3% (34 cases); dielectric constant κ 3% low and 37% (76 cases); Tauc gap 13% low and 23% (31 cases, and 1 with no value). Over amorphous materials of all sorts, they were 1% high and 2% for 50 bond lengths, and 1% high and 13% for 53 coordination numbers. No formation energy or thermal conductivity was compared.", "properties": {"density": {"bar": "met", "least_change_taken_as_resolved": "12%"}, "Young's modulus": {"bar": "missed, with an error in a change of 21% (23% among films), against a bar of 11% and 64% for predicting no change", "least_change_taken_as_resolved": "26%"}, "refractive index": {"bar": "missed, with an error in a change of 4.1% among films, against a bar of 3.5% and 19% for predicting no change", "least_change_taken_as_resolved": "7%"}, "dielectric constant κ": {"bar": "missed, with an error in a change of 37% (45% among films), against a bar of 15% and 90% for predicting no change", "least_change_taken_as_resolved": "57%"}, "Tauc gap": {"bar": "missed, with an error in a change of 23%, against a bar of 9% and 39% for predicting no change", "least_change_taken_as_resolved": "26%"}, "mean bond length": {"bar": "missed, with an error in a change of 2.7% among films, against a bar of 2% and 22% for predicting no change", "least_change_taken_as_resolved": "4%"}, "mean coordination number": {"bar": "missed, with an error in a change of 13% (15% among films), against a bar of 10% and 69% for predicting no change", "least_change_taken_as_resolved": "17%"}}}, "atoms_in_the_cell": {"Al": 8, "Hf": 9, "Mg": 10, "O": 65, "Ta": 10}, "density_g_per_cm3": 6.656, "youngs_modulus_gpa": 132.818, "mean_coordination": 5.405, "mean_bond_length_angstrom": 1.992, "formation_energy_ev_per_atom": -3.246, "bulk_modulus_gpa": 127.099, "shear_modulus_gpa": 50.088, "failures": [], "structure_from_the_learned_potential": {"cubic_cell_side_angstrom": 10.733, "positions_angstrom": {"Al": [[3.44, 4.156, 8.373], [5.133, 1.426, 1.863], [0.389, 1.104, 7.071], [1.456, 6.115, 10.134], [2.73, 6.626, 1.998], [2.403, 8.741, 3.598], [4.105, 7.081, 9.766], [5.914, 10.09, 4.372]], "Hf": [[3.553, 1.573, 6.063], [10.509, 8.163, 1.232], [7.541, 1.249, 6.006], [5.56, 6.956, 4.984], [8.699, 3.975, 4.593], [7.123, 4.804, 7.427], [5.941, 9.668, 9.138], [3.899, 9.455, 1.262], [2.972, 1.268, 9.619]], "Mg": [[1.111, 9.511, 9.312], [9.103, 0.418, 3.351], [10.608, 3.071, 9.785], [9.218, 7.91, 8.947], [0.471, 6.118, 3.784], [0.749, 3.982, 1.877], [2.657, 5.419, 5.56], [7.184, 9.943, 1.401], [6.489, 5.151, 2.554], [0.637, 2.386, 4.233]], "O": [[3.45, 3.522, 5.178], [4.439, 4.721, 1.52], [8.076, 5.373, 9.061], [3.3, 7.568, 0.511], [3.033, 5.781, 9.297], [0.177, 1.096, 2.868], [9.256, 1.18, 7.27], [4.427, 8.291, 8.492], [7.211, 7.924, 9.228], [9.124, 7.278, 0.046], [6.678, 8.356, 3.911], [1.754, 8.331, 7.708], [2.131, 4.662, 7.266], [1.26, 2.02, 0.182], [0.244, 10.109, 0.978], [9.835, 3.534, 0.944], [8.813, 9.111, 2.28], [4.848, 8.961, 5.364], [3.811, 7.954, 2.881], [5.346, 4.272, 8.533], [9.792, 6.604, 2.473], [7.099, 4.512, 0.463], [5.061, 5.331, 3.929], [5.446, 0.884, 5.434], [10.722, 9.992, 6.496], [7.134, 0.025, 7.749], [4.689, 0.399, 9.253], [5.529, 10.537, 2.568], [2.158, 2.864, 2.771], [7.114, 3.25, 6.057], [9.13, 2.015, 4.761], [1.509, 1.538, 5.732], [5.57, 9.064, 0.33], [8.828, 2.093, 9.898], [0.801, 6.114, 5.734], [7.628, 10.621, 4.579], [10.152, 7.066, 7.552], [0.122, 3.064, 7.69], [10.56, 4.182, 3.811], [7.667, 5.875, 4.204], [6.513, 6.401, 6.606], [3.86, 6.794, 6.119], [5.473, 6.136, 10.291], [3.349, 10.467, 6.85], [1.981, 8.555, 5.237], [0.792, 7.744, 10.249], [7.195, 6.829, 1.723], [8.057, 1.102, 1.808], [0.306, 5.068, 9.282], [2.492, 10.13, 10.617], [9.692, 7.946, 4.776], [2.543, 10.275, 2.805], [1.296, 7.764, 2.618], [2.463, 5.544, 3.485], [3.629, 1.028, 1.074], [1.596, 5.543, 1.051], [9.823, 9.759, 9.14], [3.469, 2.409, 7.8], [7.74, 3.613, 2.796], [3.538, 3.291, 10.061], [5.972, 2.412, 0.588], [1.295, 0.688, 8.552], [7.42, 10.545, 10.271], [9.142, 4.774, 6.474], [5.0, 2.563, 3.136]], "Ta": [[7.43, 6.487, 10.525], [8.126, 2.815, 1.081], [1.45, 0.697, 1.552], [8.651, 0.441, 8.974], [3.408, 8.611, 6.785], [3.712, 3.886, 3.35], [0.196, 4.942, 7.362], [0.243, 8.191, 6.247], [8.369, 7.5, 3.39], [5.181, 4.11, 10.619]]}}, "structure_relaxed_by_dft": {"cubic_cell_side_angstrom": 10.703, "positions_angstrom": {"Al": [[3.432, 4.142, 8.349], [5.136, 1.416, 1.849], [0.388, 1.101, 7.046], [1.459, 6.1, 10.112], [2.737, 6.596, 2.004], [2.41, 8.716, 3.597], [4.1, 7.065, 9.753], [5.901, 10.052, 4.353]], "Hf": [[3.546, 1.567, 6.04], [10.494, 8.153, 1.226], [7.517, 1.241, 5.97], [5.543, 6.937, 4.967], [8.659, 3.96, 4.577], [7.121, 4.792, 7.402], [5.933, 9.64, 9.096], [3.903, 9.421, 1.266], [2.967, 1.262, 9.583]], "Mg": [[1.107, 9.486, 9.301], [9.074, 0.396, 3.323], [10.569, 3.085, 9.77], [9.166, 7.917, 8.905], [0.459, 6.115, 3.782], [0.74, 3.984, 1.892], [2.644, 5.398, 5.549], [7.171, 9.901, 1.384], [6.464, 5.135, 2.541], [0.6, 2.369, 4.229]], "O": [[3.459, 3.514, 5.184], [4.407, 4.717, 1.521], [8.077, 5.339, 9.042], [3.294, 7.544, 0.523], [3.032, 5.763, 9.279], [0.17, 1.08, 2.863], [9.232, 1.189, 7.237], [4.402, 8.273, 8.486], [7.17, 7.884, 9.153], [9.067, 7.339, 0.041], [6.655, 8.333, 3.902], [1.736, 8.302, 7.693], [2.126, 4.648, 7.251], [1.25, 2.014, 0.168], [0.253, 10.086, 0.966], [9.812, 3.528, 0.96], [8.796, 9.095, 2.279], [4.833, 8.94, 5.36], [3.817, 7.914, 2.894], [5.33, 4.264, 8.504], [9.769, 6.576, 2.445], [7.08, 4.508, 0.472], [5.045, 5.311, 3.918], [5.426, 0.879, 5.396], [10.682, 9.981, 6.45], [7.114, 0.026, 7.716], [4.702, 0.409, 9.27], [5.509, 10.495, 2.552], [2.141, 2.84, 2.767], [7.087, 3.244, 6.03], [9.106, 2.002, 4.736], [1.513, 1.524, 5.705], [5.571, 9.018, 0.323], [8.774, 2.118, 9.87], [0.797, 6.1, 5.728], [7.615, 10.576, 4.56], [10.107, 7.054, 7.533], [0.116, 3.055, 7.665], [10.522, 4.18, 3.813], [7.634, 5.848, 4.193], [6.51, 6.397, 6.593], [3.854, 6.766, 6.106], [5.463, 6.118, 10.273], [3.361, 10.447, 6.878], [1.982, 8.531, 5.233], [0.794, 7.721, 10.222], [7.169, 6.805, 1.725], [8.003, 1.092, 1.804], [0.305, 5.06, 9.269], [2.498, 10.096, 10.591], [9.684, 7.903, 4.744], [2.555, 10.249, 2.808], [1.304, 7.745, 2.616], [2.442, 5.512, 3.483], [3.617, 1.039, 1.078], [1.596, 5.526, 1.054], [9.808, 9.739, 9.096], [3.46, 2.399, 7.781], [7.704, 3.596, 2.794], [3.511, 3.282, 10.038], [5.958, 2.408, 0.57], [1.287, 0.677, 8.525], [7.416, 10.497, 10.234], [9.108, 4.768, 6.457], [4.997, 2.547, 3.125]], "Ta": [[7.414, 6.47, 10.487], [8.097, 2.809, 1.072], [1.468, 0.71, 1.552], [8.633, 0.453, 8.94], [3.4, 8.589, 6.779], [3.7, 3.865, 3.342], [0.189, 4.934, 7.346], [0.239, 8.176, 6.23], [8.342, 7.469, 3.367], [5.157, 4.101, 10.583]]}}, "run_times": ["melt and quench on the learned potential PET-MAD-S 1.6 (with VASP's single points, to correct its pressure), 6 runs (101 to 104 atoms): 3,559 to 6,380 s each on 4 vCPUs (Intel Xeon).", "r²SCAN+rVV10 relaxation in VASP, 6 runs (101 to 104 atoms): 310 to 1,341 s each on 16 vCPUs (AMD EPYC, Intel Xeon).", "r²SCAN response to a field in VASP, 4 runs (101 to 104 atoms): 719 to 1,993 s each on 16 vCPUs (AMD EPYC, Intel Xeon).", "r²SCAN+rVV10 force constants in VASP, 4 runs (101 to 104 atoms): 396 to 773 s each on 16 vCPUs (AMD EPYC, Intel Xeon).", "r²SCAN+rVV10 elastic constants in VASP, 6 runs (101 to 104 atoms): 601 to 1,327 s each on 16 vCPUs (AMD EPYC, Intel Xeon).", "HSE06 levels in VASP, 4 runs (101 to 104 atoms): 157 to 236 s each on 16 vCPUs (AMD EPYC, Intel Xeon).", "r²SCAN optical spectrum in VASP, 4 runs (101 to 104 atoms): 569 to 696 s each on 16 vCPUs (AMD EPYC, Intel Xeon)."]}